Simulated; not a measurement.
{"formula": "TbRuAsO", "space_group": "P4/nmm", "property": "Seebeck coefficient against doping and temperature", "of": {"carriers": "holes"}, "method": {"name": "Boltzmann equation at a constant relaxation time, on r²SCAN's bands with spin–orbit coupling", "program": "VASP 6.6.1 and BoltzTraP2 26.3.1", "known_error": "In our tests on six undoped semimetals at 300 K, it had the wrong sign in four, and missed the measured coefficients by 9 to 177 μV/K. In later tests with our DFT code on ScAs and WSi₂, whose bands overlap by over 1 eV, it had the right signs, and missed their small coefficients by up to 7 μV/K. Our only test on a doped crystal whose bands overlap by over 0.1 eV in r²SCAN was Cu₃SbSe₄, which is really a semiconductor, and there it missed measured coefficients by up to 340 μV/K."}, "notes": ["The bands are VASP's, with its own PAW files, since our DFT code can't give spin–orbit coupling with the PAW files that we made to hold 4f in the core. So their gap without the coupling can differ from the ground state's.", "Each mass is that of one parabolic band with as many holes and the same conductivity or Seebeck coefficient. Those are of the holes alone, and count the undoped crystal's own among them.", "While one sign of carrier conducts, the coefficient depends on how the relaxation time changes with energy, and not on its length. The second set of values has scattering in proportion to the density of states, which in doped crystals missed measurements by more, nearly always falling short, and sometimes had the wrong sign. Among undoped semimetals it had the measured sign in CoSi, NbP, NbAs, TaAs and ScAs, but on r²SCAN's bands not in Fe₂VAl.", "Doping only moves the Fermi level in the static crystal's bands, which is crude at 10²¹ per cm³. Phonon drag and polarons are left out, and whether the crystal can be so doped or so heated isn't calculated.", "The remaining notes are on the crystal's structure and ground state.", "Tb is calculated as trivalent, with its 4f electrons held in the core, so their moment and levels are left out. Its PAW file is pslibrary's, regenerated with an added f projector that was set by agreement with VASP."], "caution": "Some of these results are doubtful; see the notes after them.", "values": {"net_doping_per_cm3": [1e+18, 1e+19, 1e+20, 1e+21], "seebeck_coefficient_microvolt_per_K": {"300 K": [6, 6, 5, 3], "600 K": [9, 9, 8, 6], "900 K": [10, 10, 10, 7]}, "seebeck_coefficient_with_scattering_by_density_of_states_microvolt_per_K": {"300 K": [4, 4, 4, 1], "600 K": [-1, -1, -1, -4], "900 K": [-11, -11, -11, -14]}, "seebeck_coefficient_by_axis_microvolt_per_K": {"a": {"300 K": [6, 6, 6, 4], "600 K": [9, 9, 9, 6], "900 K": [10, 10, 10, 8]}, "c": {"300 K": [-15, -15, -15, -15], "600 K": [-30, -30, -29, -24], "900 K": [-38, -38, -37, -27]}}, "conductivity_over_relaxation_time_1e18_per_ohm_m_s": {"300 K": [150, 150, 150, 160], "600 K": [150, 150, 150, 160], "900 K": [150, 150, 150, 160]}, "conductivity_over_relaxation_time_by_axis_1e18_per_ohm_m_s": {"a": {"300 K": [230, 230, 230, 240], "600 K": [230, 230, 230, 240], "900 K": [220, 220, 220, 230]}, "c": {"300 K": [2.8, 2.8, 2.8, 2.4], "600 K": [2.9, 2.9, 2.8, 2.5], "900 K": [3.0, 3.0, 3.0, 2.7]}}, "undoped_seebeck_coefficient_microvolt_per_K": {"300 K": 6, "600 K": 9, "900 K": 10}, "undoped_seebeck_coefficient_with_scattering_by_density_of_states_microvolt_per_K": {"300 K": 4, "600 K": -1, "900 K": -11}, "undoped_seebeck_coefficient_by_axis_microvolt_per_K": {"a": {"300 K": 6, "600 K": 9, "900 K": 10}, "c": {"300 K": -15, "600 K": -30, "900 K": -38}}, "undoped_conductivity_over_relaxation_time_1e18_per_ohm_m_s": {"300 K": 150, "600 K": 150, "900 K": 150}, "undoped_conductivity_over_relaxation_time_by_axis_1e18_per_ohm_m_s": {"a": {"300 K": 230, "600 K": 230, "900 K": 220}, "c": {"300 K": 2.8, "600 K": 2.9, "900 K": 3.1}}, "undoped_carriers_of_each_sign_per_cm3": {"300 K": 2.2e+21, "600 K": 2.3e+21, "900 K": 2.3e+21}, "fermi_level_below_the_valence_band_top_eV": {"300 K": [0.43, 0.43, 0.44, 0.5], "600 K": [0.43, 0.43, 0.43, 0.5], "900 K": [0.42, 0.42, 0.43, 0.49]}, "conductivity_mass_in_electron_masses": {"300 K": [0.93, 0.93, 0.93, 0.97], "600 K": [0.95, 0.95, 0.96, 1.0], "900 K": [0.99, 0.99, 1.0, 1.1]}, "seebeck_mass_in_electron_masses": {"300 K": [1.5, 1.5, 1.5, 1.3], "600 K": [1.4, 1.4, 1.4, 1.2], "900 K": [1.3, 1.3, 1.3, 1.3]}, "highest_power_factor_over_relaxation_time_1e10_W_per_m_K2_s": {"300 K": 0.47, "600 K": 1.1, "900 K": 1.4}, "doping_at_that_power_factor_per_cm3": {"300 K": 1e+17, "600 K": 1e+17, "900 K": 1e+17}, "seebeck_coefficient_at_that_power_factor_microvolt_per_K": {"300 K": 6, "600 K": 9, "900 K": 10}, "overlap_of_these_bands_eV": 0.87}, "structure": {"origin_choice": 2, "cell": {"a": 4.026, "c": 8.097}, "sites": [["Tb", "2c", 0.25, 0.25, 0.3695], ["Ru", "2a", 0.75, 0.25, 0], ["As", "2c", 0.25, 0.25, 0.8359], ["O", "2b", 0.75, 0.25, 0.5]], "relaxed_in": "r²SCAN", "starting_structure": "a measured one from the Crystallography Open Database"}, "ground_state": {"method": "r²SCAN", "program": "our DFT code", "energy_above_hull_meV_per_atom": 0, "magnetic_order_without_4f_moments": "none"}, "notes_on_the_results": {"notes": ["The undoped crystal's own electrons and holes change the coefficient by 10 μV/K or more up to 10²¹ per cm³ at 300 K, up to 10²¹ at 600 K and up to 10²¹ at 900 K, and the second set's often at heavier doping and lower temperature too. Those values hang on the overlap, and on giving electrons and holes the same relaxation time. r²SCAN can close a real gap. In our DFT code and without spin–orbit coupling, HSE06 gives these bands no gap.", "The bands have an overlap of 0.87 eV, against an overlap of 0.77 eV without spin–orbit coupling. A narrow gap or an overlap can change much with the method, and these results with it. The 4f electrons of Tb are held in the core. That leaves out their moments, which would scatter the carriers, and their levels, which may lie in the gap and trap them.", "Within 0.3 eV of their top, the valence bands have maxima at Z (one valley), at Z (one valley, 0.13 eV lower) and at Z (one valley, 0.27 eV lower). Valleys with a barrier of under 15 meV between them count as one.", "BoltzTraP2 interpolated the bands from 634 k-points that symmetry leaves distinct, and misses further points in and around the overlap by about 2 meV.", "If the real crystal has a gap, even HSE06 may leave it too narrow or closed, since the structure was relaxed without one, which can move the bonds that set it.", "The undoped values hang on the overlap, and the coefficient above all on the assumption that electrons and holes have the same relaxation time. At 600 and 900 K the two sets disagree even in its sign, so the bands alone don't settle it.", "The values without an axis are for grains of all orientations side by side. It can conduct under 5% as well along c as it does at best, so the coefficient there is of little use, and a few carriers of the other sign can set it.", "The highest power factor is sought among the dopings of 10¹⁷ to 10²¹ per cm³ that give the coefficient the carriers' own sign, and leave the Fermi level within 0.5 eV of the overlap. At 300, 600 and 900 K it is still rising at one of those limits. At 300, 600 and 900 K its coefficient is under 100 μV/K in size, so the carriers' own conduction of heat would leave a poor thermoelectric."]}, "run_times": {"this_property": ["VASP, r²SCAN single point, 2 runs (8 atoms): 44 s (75 k-points, light settings) and 2.2 min (384 k-points) on 4 vCPUs.", "VASP, r²SCAN single point with band energies (8 atoms, 384 k-points, bands at 108 k-points): 2.3 min on 16 vCPUs (AMD EPYC).", "VASP, r²SCAN+SOC single point with band energies, 4 runs (8 atoms, 384 k-points): from 10 min (bands at 40 k-points) to 29 min (bands at 247 k-points) on 16 vCPUs, summing to 82 min.", "BoltzTraP2, band interpolation and Boltzmann transport (8 atoms, 7 bands, 634 irreducible k-points): 19 s on 4 vCPUs (Intel Xeon).", "BoltzTraP2, band interpolation and search for valleys (8 atoms, 7 bands, 634 irreducible k-points): 18 s on 4 vCPUs (Intel Xeon).", "Together these used 23 vCPU-hours."]}}